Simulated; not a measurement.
{"material": "amorphous Si₈₉Ca₁₁ oxynitride with 27% N", "family": "silicate glasses and oxynitrides", "design": {"base": "Si", "second": "Ca", "second_percent": 11, "third": null, "third_percent": 0, "fourth": null, "fourth_percent": 0, "nitrogen": 27}, "nominal_atomic_percent": {"Ca": 4.13, "N": 16.87, "O": 45.61, "Si": 33.39}, "method": "One cell of this glass, which learned potentials quenched from the melt and DFT then relaxed. One cell's values scatter about the glass's. Springs kept the hot anions from pairing. So fast a quench leaves more disorder than a real glass has, and the composition may really crystallise or unmix. VASP then calculated the cells in r²SCAN+rVV10 at one k-point, without spin. A cell counts as relaxed if no force is over 0.15 eV/Å. A learned potential proposes how the ions follow a strain or a field, and directions in which it slides are pinned. That can leave one cell's modulus a fifth too high. The moduli are Voigt's averages, an upper bound. Neighbours are counted within 1.32 times the cation's usual distance to its three nearest anions, and their means are over the cations. The mean bond length averages each kind of bond's median. The formation energy is from the elements' crystals and molecules, whose runs had their own cutoff and k-meshes, with no correction. The electrons' responses are plain r²SCAN's. The spectrum is of independent electrons on a finer mesh, with the empty bands raised by HSE06's shift. Tauc's line is fitted where α is 30,000 to 200,000 per cm, and no gap is given where it ends well below the cells' lowest transitions. The index is at 633 nm, from ε∞ in a finite field, with that spectrum's dispersion.", "check_against_measurements": {"summary": "Against measurements on dense films and bulk glasses of oxides and oxynitrides, this method's mean error, and its root-mean-square error in a change, were: density 1% low and 5% (45 cases); Young's modulus 18% low and 21% (29 cases); index 1% high and 3% (34 cases); dielectric constant κ 3% low and 37% (76 cases); Tauc gap 13% low and 23% (31 cases, and 1 with no value). Over amorphous materials of all sorts, they were 1% high and 2% for 50 bond lengths, and 1% high and 13% for 53 coordination numbers. No formation energy or thermal conductivity was compared.", "properties": {"density": {"bar": "met", "least_change_taken_as_resolved": "12%"}, "Young's modulus": {"bar": "missed, with an error in a change of 21% (23% among films), against a bar of 11% and 64% for predicting no change", "least_change_taken_as_resolved": "26%"}, "refractive index": {"bar": "missed, with an error in a change of 4.1% among films, against a bar of 3.5% and 19% for predicting no change", "least_change_taken_as_resolved": "7%"}, "dielectric constant κ": {"bar": "missed, with an error in a change of 37% (45% among films), against a bar of 15% and 90% for predicting no change", "least_change_taken_as_resolved": "45%"}, "Tauc gap": {"bar": "missed, with an error in a change of 23%, against a bar of 9% and 39% for predicting no change", "least_change_taken_as_resolved": "26%"}, "mean bond length": {"bar": "missed, with an error in a change of 2.7% among films, against a bar of 2% and 22% for predicting no change", "least_change_taken_as_resolved": "4%"}, "mean coordination number": {"bar": "missed, with an error in a change of 13% (15% among films), against a bar of 10% and 69% for predicting no change", "least_change_taken_as_resolved": "17%"}}}, "atoms_in_the_cell": {"Ca": 4, "N": 16, "O": 44, "Si": 32}, "density_g_per_cm3": 2.463, "youngs_modulus_gpa": 91.937, "mean_coordination": 4.139, "mean_bond_length_angstrom": 1.785, "formation_energy_ev_per_atom": -2.419, "static_dielectric_constant": 5.835, "refractive_index": 1.623, "tauc_gap_ev": 5.323, "bulk_modulus_gpa": 51.878, "shear_modulus_gpa": 38.16, "electronic_dielectric_constant": 2.588, "hse06_gap_between_levels_at_gamma_ev": 4.396, "failures": [], "structure_from_the_learned_potential": {"cubic_cell_side_angstrom": 11.059, "positions_angstrom": {"Ca": [[0.292, 4.716, 5.777], [6.149, 1.551, 9.988], [2.407, 4.739, 2.963], [3.038, 4.49, 9.469]], "N": [[6.88, 5.693, 7.975], [5.906, 8.322, 3.82], [1.18, 0.944, 8.51], [6.229, 0.53, 7.877], [3.717, 5.568, 0.527], [5.027, 10.213, 5.701], [9.834, 1.436, 2.048], [5.508, 1.203, 3.344], [9.892, 5.999, 7.368], [1.662, 7.401, 0.203], [10.784, 5.429, 10.146], [6.749, 10.048, 1.782], [4.165, 10.237, 2.945], [5.886, 4.36, 10.341], [8.159, 6.008, 10.628], [8.766, 3.952, 8.8]], "O": [[0.278, 7.76, 8.957], [7.218, 2.326, 1.6], [6.391, 9.854, 10.224], [5.335, 7.46, 6.336], [10.147, 7.035, 1.108], [6.944, 3.599, 3.822], [1.322, 9.884, 6.93], [4.925, 9.176, 8.322], [9.088, 3.398, 0.318], [8.466, 9.34, 3.754], [0.908, 5.07, 1.523], [0.836, 8.87, 4.615], [0.632, 0.537, 5.067], [8.297, 4.41, 6.018], [1.922, 9.733, 9.511], [9.907, 9.891, 5.94], [5.934, 7.21, 9.877], [1.463, 3.123, 4.512], [8.685, 1.622, 7.409], [1.439, 6.193, 4.372], [3.187, 1.049, 4.83], [8.114, 0.624, 0.006], [2.146, 7.494, 6.466], [7.434, 8.869, 6.059], [8.623, 8.913, 0.062], [1.546, 1.198, 2.747], [6.522, 2.484, 6.139], [3.76, 7.527, 2.157], [4.111, 8.494, 10.914], [10.061, 1.739, 9.65], [2.884, 7.391, 8.972], [0.879, 0.788, 0.312], [3.333, 8.171, 4.467], [10.984, 3.008, 7.467], [1.42, 5.574, 7.983], [4.052, 5.689, 7.563], [2.705, 3.248, 7.524], [5.001, 0.784, 0.624], [5.73, 4.961, 5.657], [3.505, 0.107, 7.788], [1.31, 2.976, 9.765], [5.068, 3.705, 2.009], [7.671, 7.471, 1.936], [7.784, 0.3, 5.443]], "Si": [[1.875, 7.643, 4.875], [2.684, 6.585, 7.608], [8.643, 7.347, 0.621], [5.034, 4.619, 0.665], [8.665, 1.941, 0.986], [5.312, 8.698, 9.816], [10.976, 6.198, 8.599], [8.444, 9.89, 5.29], [9.595, 2.557, 8.305], [9.237, 4.648, 10.331], [0.411, 10.08, 5.621], [4.476, 0.182, 4.352], [7.262, 1.158, 6.741], [6.17, 2.649, 2.771], [0.572, 1.503, 9.972], [5.341, 0.043, 1.982], [4.284, 8.578, 3.25], [1.705, 1.551, 4.376], [8.477, 5.134, 7.51], [1.43, 2.573, 8.064], [0.388, 6.194, 0.551], [6.685, 5.782, 9.717], [7.232, 8.774, 2.835], [7.547, 10.127, 0.273], [4.984, 10.583, 7.433], [3.351, 7.226, 0.624], [6.883, 3.851, 5.405], [5.558, 5.98, 6.904], [2.036, 10.631, 8.154], [0.308, 1.159, 1.771], [5.912, 8.709, 5.493], [1.64, 8.169, 9.736]]}}, "structure_relaxed_by_dft": {"cubic_cell_side_angstrom": 11.025, "positions_angstrom": {"Ca": [[0.424, 4.809, 5.704], [6.165, 1.554, 9.997], [2.424, 4.602, 2.841], [3.248, 4.314, 9.331]], "N": [[6.89, 5.757, 7.976], [5.874, 8.287, 3.827], [1.179, 0.999, 8.364], [6.219, 0.564, 7.879], [3.722, 5.571, 0.508], [5.006, 10.185, 5.721], [9.843, 1.389, 2.055], [5.483, 1.221, 3.37], [9.938, 5.944, 7.327], [1.659, 7.325, 0.096], [10.695, 5.369, 10.13], [6.737, 10.021, 1.818], [4.153, 10.218, 2.978], [5.845, 4.324, 10.27], [8.114, 5.959, 10.658], [8.707, 3.955, 8.763]], "O": [[0.134, 7.762, 8.975], [7.214, 2.297, 1.653], [6.366, 9.845, 10.236], [5.254, 7.418, 6.285], [10.151, 6.972, 1.131], [6.844, 3.686, 3.816], [1.409, 9.756, 6.924], [5.081, 9.094, 8.256], [9.03, 3.356, 0.327], [8.458, 9.266, 3.794], [0.941, 4.936, 1.416], [0.808, 8.784, 4.615], [0.65, 0.48, 5.091], [8.214, 4.459, 5.994], [1.65, 9.85, 9.601], [9.9, 9.803, 6.004], [5.928, 7.186, 9.945], [1.434, 3.096, 4.495], [8.688, 1.623, 7.37], [1.378, 6.179, 3.984], [3.18, 1.054, 4.884], [8.111, 0.61, 0.032], [1.964, 6.935, 6.241], [7.401, 8.795, 6.085], [8.597, 8.859, 0.095], [1.578, 1.168, 2.764], [6.519, 2.449, 6.078], [3.734, 7.576, 2.099], [4.04, 8.485, 10.786], [10.085, 1.803, 9.598], [2.737, 7.841, 8.636], [0.982, 0.98, 0.287], [3.296, 8.123, 4.476], [10.933, 3.069, 7.369], [1.511, 5.614, 8.285], [4.065, 5.794, 7.737], [2.666, 3.324, 7.276], [4.993, 0.801, 0.652], [5.605, 4.896, 5.761], [3.53, 0.011, 7.95], [1.413, 3.025, 9.606], [5.035, 3.681, 1.981], [7.668, 7.43, 1.981], [7.776, 0.25, 5.457]], "Si": [[1.827, 7.519, 4.713], [2.639, 6.618, 7.63], [8.636, 7.292, 0.664], [5.033, 4.624, 0.657], [8.659, 1.91, 1.025], [5.326, 8.672, 9.788], [10.936, 6.168, 8.631], [8.44, 9.806, 5.334], [9.576, 2.593, 8.249], [9.176, 4.605, 10.316], [0.438, 9.986, 5.648], [4.467, 0.195, 4.381], [7.261, 1.151, 6.728], [6.138, 2.659, 2.787], [0.64, 1.58, 9.867], [5.324, 0.055, 2.013], [4.254, 8.553, 3.256], [1.699, 1.523, 4.394], [8.476, 5.156, 7.478], [1.427, 2.625, 7.898], [0.398, 6.112, 0.516], [6.673, 5.768, 9.713], [7.214, 8.737, 2.864], [7.537, 10.088, 0.31], [5.003, 10.541, 7.451], [3.322, 7.219, 0.577], [6.811, 3.865, 5.413], [5.532, 5.995, 6.951], [2.001, 10.596, 8.176], [0.362, 1.195, 1.754], [5.877, 8.678, 5.5], [1.514, 8.243, 9.679]]}}, "run_times": ["melt and quench on the learned potential PET-MAD-S 1.6 (with VASP's single points, to correct its pressure), 6 runs (96 to 104 atoms): 7,236 to 8,113 s each on 4 vCPUs (AMD EPYC, Intel Xeon).", "r²SCAN+rVV10 relaxation in VASP, 6 runs (96 to 104 atoms): 320 to 1,193 s each on 16 vCPUs (AMD EPYC).", "r²SCAN response to a field in VASP, 4 runs (96 to 104 atoms): 789 to 2,522 s each on 16 vCPUs (AMD EPYC, Intel Xeon).", "r²SCAN+rVV10 force constants in VASP, 4 runs (96 to 104 atoms): 401 to 756 s each on 16 vCPUs (AMD EPYC, Intel Xeon).", "r²SCAN+rVV10 elastic constants in VASP, 6 runs (96 to 104 atoms): 654 to 1,372 s each on 16 vCPUs (AMD EPYC, Intel Xeon).", "HSE06 levels in VASP, 4 runs (96 to 104 atoms): 155 to 195 s each on 16 vCPUs (AMD EPYC).", "r²SCAN optical spectrum in VASP, 4 runs (96 to 104 atoms): 315 to 779 s each on 16 vCPUs (AMD EPYC, Intel Xeon).", "r²SCAN response to a field in VASP (again, by damped steps, as the Born charges had missed their sum rule) (104 atoms): 3,245 s on 16 vCPUs (AMD EPYC)."]}